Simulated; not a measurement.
{"formula": "Au3Sb2Te2", "space_group": "P-1", "property": "orbital make-up of the electronic states", "method": {"name": "r²SCAN+rVV10, with Löwdin's projections of the states", "program": "our DFT code", "known_error": "In our tests on 61 crystals, our DFT code and VASP agreed within 0.05 eV on a centre and 1 point on a share nine times in ten, but another choice of orbitals often changes a share by 10 to 60% of itself, and typically moves a centre by 0.1 eV, or by 0.3 for an early metal's d and 0.7 for a metal's p."}, "notes": ["Our DFT code projects the states on free atoms' orbitals, made orthogonal by Löwdin's method, and our own script averages over energy, so counts and shares are approximate.", "A shell's centre is the mean energy of the middle 80% of its filled states, over all its element's atoms, and its marks are the means around their 10% and 90% points. Its count includes its share of the bonds, so a formally empty shell has one too.", "Energies are from the Fermi level, and states are counted down to −12 eV, or −17 for Sb 5s, Sb 5p, Te 5s and Te 5p. A shell may have gaps between its marks, so its centre is a mean and needn't be a level. Weight in a distant band can pull a mark far out, and the centre too.", "Densities of states are of both spins, and are converged to about 5%, except beside narrow peaks and in dips. Those at the Fermi level are averaged over about 0.1 eV, so beside a steep edge they take in its tail.", "The rest of the states lies in shells that aren't named, such as most elements' outer s, or in no orbital, as between the atoms. Most metals' empty p shells aren't projected on, so their neighbours' counts and shares take in part of that weight.", "These states are calculated without spin–orbit coupling, which would split Au 5d, Sb 5p and Te 5p."], "structure": {"cell": {"a": 4.729, "b": 6.024, "c": 7.025, "alpha": 79.54, "beta": 73.45, "gamma": 79.79}, "sites": [["Au", "1a", 0, 0, 0], ["Au", "2i", 0.2769, 0.7213, 0.4969], ["Sb", "2i", 0.5167, 0.8977, 0.7283], ["Te", "2i", 0.0752, 0.5776, 0.2188]], "relaxed_in": "r²SCAN+rVV10", "starting_structure": "a calculated one from the Alexandria database"}, "values": {"filled_shells": {"Au 5d": {"electrons_per_atom": 9.6, "centre_eV": -4.71, "lower_mark_eV": -5.9, "upper_mark_eV": -3.2}, "Sb 5s": {"electrons_per_atom": 1.8, "centre_eV": -9.28, "lower_mark_eV": -11.2, "upper_mark_eV": -3.1}, "Sb 5p": {"electrons_per_atom": 3.3, "centre_eV": -3.34, "lower_mark_eV": -6.6, "upper_mark_eV": -0.7}, "Te 5s": {"electrons_per_atom": 1.9, "centre_eV": -11.55, "lower_mark_eV": -12.5, "upper_mark_eV": -6.0}, "Te 5p": {"electrons_per_atom": 4.3, "centre_eV": -3.15, "lower_mark_eV": -6.2, "upper_mark_eV": -0.7}}, "states_at_the_fermi_level_per_eV_per_atom": 0.29, "mean_states_per_eV_per_atom_in_ranges_from_the_fermi_level": {"−1.5 to 0 eV": 0.47, "−0.3 to 0 eV": 0.33, "0 to 0.3 eV": 0.29, "0 to 1.5 eV": 0.35}, "shares_at_the_fermi_level_percent": {"Te 5p": 39, "Sb 5p": 35, "Au 5d": 11, "Sb 5s": 5, "Te 5s": 2, "the rest": 8}, "states_at_the_fermi_level_per_eV_per_atom_of_its_element": {"Au 5d": 0.074, "Sb 5s": 0.046, "Sb 5p": 0.36, "Te 5s": 0.025, "Te 5p": 0.39}}, "ground_state": {"method": "r²SCAN+rVV10", "program": "our DFT code", "energy_above_hull_meV_per_atom": 102, "magnetic_order": "none"}, "notes_on_the_results": {"notes": ["Within 1.5 eV of the Fermi level the density of states, per eV and atom and averaged over about 0.1 eV, is highest (0.66) at the lower end of that range. Within 1.5 eV of the Fermi level it is lowest (0.28) at +0.05 eV."]}, "run_times": {"this_property": ["Our DFT code, r²SCAN+rVV10 single point with density of states (7 atoms, 288 k-points, 1,650-point k-mesh for the density of states): 49 s on 16 vCPUs (AMD EPYC)."]}}